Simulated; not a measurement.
{"formula": "PuHfH4", "space_group": "P4/mmm", "property": "band gap", "method": {"name": "HSE06, without phonons or spin–orbit coupling", "program": "dft", "known_error": "In our tests HSE06 closed several narrow gaps, of up to 0.3 eV, and an optical one of 0.75 eV. A zero can also be false where the real crystal has a lower symmetry."}, "notes": ["The run keeps the crystal's symmetry, so it could miss a gap that needs orbitals or charges to order.", "The remaining notes are on the crystal's structure and ground state.", "A partly filled 5f shell has several states in r²SCAN, and a calculation can end in one that is up to 0.1 eV per atom above the lowest, with another gap and another ranking of the magnetic orders. In our tests, r²SCAN's volumes for metals with moments on plutonium ran from 6% too small to 10% too large.", "The ground state's moments on plutonium are the spins alone, without the orbital moments that spin–orbit coupling brings. The real moments on plutonium, and their order, may be quite different, and in many such metals they vanish.", "DFT can miss strong correlation in the 5f bands of plutonium, so the real states at the Fermi level may be quite different.", "r²SCAN can give a metal moments that are too large, or that the real one lacks, and can choose the wrong order."], "caution": "The crystal's structure or ground state is in some doubt; see the notes after the results.", "structure": {"cell": {"a": 3.399, "c": 5.369}, "sites": [["Pu", "1a", 0, 0, 0], ["Hf", "1d", 0.5, 0.5, 0.5], ["H", "4i", 0, 0.5, 0.2875]], "relaxed_in": "r²SCAN", "starting_structure": "a calculated one from the Alexandria database"}, "values": {"band_gap_eV": 0.0}, "ground_state": {"method": "r²SCAN", "program": "dft", "energy_above_hull_meV_per_atom": 21, "band_gap_eV": 0.0, "band_gap_with_spin_orbit_eV": 0.0, "magnetic_order": "antiferromagnetic"}, "notes_on_the_results": {"notes": ["The remaining notes are on the crystal's structure and ground state.", "In its magnetic order, a distortion strains the crystal by up to 0.6% and shifts atoms by up to 0.01 Å, which is averaged out in the structure that is given."]}, "run_times": {"this_property": ["HSE06 single point with band energies, 2 runs (12 atoms, 160 k-points, bands at 13 k-points, spin-polarised): 13 min each on 16 vCPUs (Intel Xeon).", "PBEsol+U single point, 3 runs (12 atoms, 45 k-points, spin-polarised): 6 to 42 s each on 4 vCPUs (Intel Xeon), summing to 60 s.", "PBEsol+U search for the lowest filling of the orbitals (12 atoms, 45 k-points, spin-polarised, light settings): 78 s on 4 vCPUs (Intel Xeon).", "Together these used 6.9 vCPU-hours."]}}